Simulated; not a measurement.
{"formula": "Zn7V3O12(SO4)(OH)3", "space_group": "P6_3mc", "property": "effective masses", "method": {"name": "r²SCAN without spin–orbit coupling or phonons, as the bare bands' conductivity masses, averaged over each edge's carriers at 300 K", "program": "The DFT code and BoltzTraP2 26.3.1"}, "notes": ["A carrier's mass is the harmonic mean over directions.", "The distance to the next band is the least at one k-point, among the states within 0.1 eV of the edge.", "A density-of-states mass gives the effective density of states at 300 K, and can lie under the conductivity mass where a band isn't parabolic.", "Values are capped at 50 mₑ. A heavier mass is only rough, and the interpolation's noise can make it far too light.", "The remaining notes are on the crystal's structure and ground state.", "In our tests on thirteen oxides of pentavalent V, the gap in r²SCAN was from 13% narrower than the measured one to 30% wider, and more often wider."], "caution": "Some of these results are doubtful; see the notes after them.", "structure": {"cell": {"a": 12.736, "c": 5.167}, "sites": [["Zn", "2a", 0, 0, 0], ["Zn", "12d", 0.0791, 0.4254, 0.1825], ["V", "6c", 0.151, 0.849, 0.7075], ["H", "6c", 0.4362, 0.5638, 0.7956], ["S", "2b", "1/3", "2/3", 0.4263], ["O", "2b", "1/3", "2/3", 0.7067], ["O", "6c", 0.0743, 0.9257, 0.7498], ["O", "6c", 0.1916, 0.8084, 0.9961], ["O", "6c", 0.3965, 0.6035, 0.3221], ["O", "6c", 0.473, 0.527, 0.8981], ["O", "12d", 0.0674, 0.3468, 0.5277]], "relaxed_in": "r²SCAN", "starting_structure": "a calculated one from the Materials Project"}, "values": {"electron_mass_mₑ": 9.8, "electron_masses_by_direction_mₑ": {"in the ab plane": "over 50", "along c": 3.5}, "electron_density_of_states_mass_mₑ": 7.1, "effective_density_of_conduction_states_at_300_K_per_cm3": 4.8e+20, "conduction_bottom_at": "K", "distance_to_the_next_conduction_band_eV": 0.23, "hole_mass_mₑ": 1.7, "hole_masses_by_direction_mₑ": {"in the ab plane": 1.4, "along c": 3.6}, "hole_density_of_states_mass_mₑ": 1.7, "effective_density_of_valence_states_at_300_K_per_cm3": 5.6e+19, "valence_top_at": "Γ", "distance_to_the_next_valence_band_eV": 0.03}, "ground_state": {"method": "r²SCAN", "program": "dft", "energy_above_hull_meV_per_atom": 0, "magnetic_order": "none"}, "notes_on_the_results": {"notes": ["Electrons, whose edge lies at K: 100 mₑ in the ab plane and 3.50 along c, with a harmonic mean of 9.81. Their density-of-states mass, with all bands and valleys, is 7.13 mₑ. At the edge's own wavevector, the next band lies 0.29 eV higher. Among the states within 0.1 eV of the edge, that vertical distance falls to about 0.23 eV."], "on_the_method": {"known_error": "We have no test on bands as narrow as its electrons', whose masses depend strongly on the functional, and whose real carriers often hop as small polarons, while in our tests the holes' masses of nine semiconductors were 13% off HSE06's."}}, "run_times": {"this_property": ["r²SCAN single point with band energies, 5 runs (66 atoms, 20 k-points): from 25 s (bands at 20 k-points) to 7.8 min (bands at 320 k-points) on 16 vCPUs, summing to 17 min.", "BoltzTraP2, band interpolation and Boltzmann transport (66 atoms, 14 bands, 117 irreducible k-points): 3 s on 4 vCPUs (AMD EPYC).", "Together these used 4.5 vCPU-hours."]}}